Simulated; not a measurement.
{"formula": "Rb2K2OI2", "space_group": "I4/mmm", "property": "doping limits", "method": {"name": "r²SCAN+rVV10 supercells of the charged native defects, at one k-point, corrected for their size, and set against HSE06's band edges", "program": "VASP 6.6.1, with our DFT code for the band edges and the permittivity, and pydefect 0.10.1 for the correction", "known_error": "Where two crystals' limits differed by 0.75 eV or more, the one with the lower value had reached the higher measured carrier density in 26 of 26 p-type pairs, mostly against three oxides, and 36 of 47 n-type ones, and in wide gaps the limits can be too hopeful by 0.7 eV or more."}, "notes": ["The limits are from vacancies of Rb, K, O and I; interstitial Rb, K, O and I; the antisites O on Rb, O on K, I on O, I on Rb, I on K, Rb on O, Rb on I, K on O, K on I and O on I. Net charges are in brackets, with any spin. With its electrons paired, each is taken at its usual charges, or, if it has none, at growing charges of both signs, up to one that is too great for it, and beyond 4 only as far as its ions' full charges lead. Unpaired electrons are tried where one of those states has a level for them. A listed state needn't be the defect's stable one anywhere in the gap, and at a high charge may include carriers that the host traps beside it. The supercell has 56 atoms, and its images lie 10.6 Å apart. There, at one mean-value k-point, away from Γ, VASP relaxed 95 defect structures with PBEsol, and then, with r²SCAN+rVV10, each defect's best at each charge that it held. A relaxation stops, often at its first step in the second functional, once it is predicted to gain under 4 meV more in the first or 8 meV in the second, and that gain is counted. One that runs out of steps may have up to 50 meV left. The size correction (after Kumagai and Oba) uses a static permittivity of 5.6 to 6.0 by axis.", "A limit is the Fermi level at which the first of these native defects costs nothing, and says nothing of whether a dopant dissolves or is shallow. The growth may be as rich in I as the element is at 0 K, and isn't limited by the hot gas.", "The remaining notes are on the crystal's structure and ground state.", "The gap in r²SCAN+rVV10 is typically 20 to 30% too narrow, by our tests."], "caution": "Some of these results are doubtful; see the notes after them.", "structure": {"cell": {"a": 5.289, "c": 17.948}, "sites": [["Rb", "4e", 0, 0, 0.1495], ["K", "4c", 0, 0.5, 0], ["O", "2a", 0, 0, 0], ["I", "4e", 0, 0, 0.3583]], "relaxed_in": "r²SCAN+rVV10", "starting_structure": "a calculated one, made by putting other elements into a structure from the Materials Project or the Crystallography Open Database and relaxing it with the learned potential PET-OMat"}, "values": {"host_band_gap_eV": 2.44, "p_type_limit_above_valence_band_eV": null, "n_type_limit_below_conduction_band_eV": -0.45, "growth_for_these_limits": "the best for each doping", "are_only_lower_bounds": true}, "ground_state": {"method": "r²SCAN+rVV10", "program": "our DFT code", "energy_above_hull_meV_per_atom": 0, "magnetic_order": "none"}, "notes_on_the_results": {"notes": ["Aligned by the mean electrostatic potential, HSE06's valence-band top lies 0.67 eV below r²SCAN+rVV10's, and its conduction-band bottom 0.19 eV above r²SCAN+rVV10's, whose gap is 1.58 eV with the supercell's settings. These values leave out spin–orbit coupling, which hardly changes the ground state's gap. The chemical potentials are bounded by the crystal's competing phases, calculated in our DFT code with r²SCAN+rVV10 at 0 K, and by O₂ at 1000 K and 1 bar, with free energies from CODATA and the NIST-JANAF tables. Any lower form of its own formula is ignored.", "p-type limit: not settled, since a calculation gave no energy for interstitial I (+) and I on K (2+), which might pin first. The structures that did settle put it at −0.39 eV or more, counted from the valence-band top into the gap. Only with the Fermi level at that value would the O vacancy (2+) cost nothing. This is with chemical potentials, counted from the elements at 0 K, of −1.10 eV for Rb, −1.19 eV for K, −1.47 eV for O and −2.32 eV for I, in equilibrium with solid RbI from the Materials Project, solid K₅IO₆ (structure by analogy) and solid Rb₂K₃IO₆ from OQMD. The limit depends on how stable solid K₅IO₆ and solid Rb₂K₃IO₆ really are, for which only a predicted structure was used.", "In that growth, with the Fermi level at the valence-band top, the formation energies, in the order in which the donors would pin it, are 0.78 eV for the O vacancy (2+), 0.49 eV for the I vacancy (+), 0.76 eV for interstitial K (+), 1.66 eV for Rb on I (2+), 0.87 eV for interstitial Rb (+), 1.81 eV for K on I (2+), 1.24 eV for the O vacancy (+, spin 1/2), 2.50 eV for Rb on O (2+, spin 1/2), 2.57 eV for K on O (2+, spin 1/2), 4.13 eV for K on O (3+), 4.15 eV for Rb on O (3+), 1.71 eV for I on O (+), 2.28 eV for Rb on I (+, spin 1/2), 2.29 eV for K on I (+, spin 1/2), 4.14 eV for K on O (+) and 4.17 eV for Rb on O (+). Where a defect costs more at a greater charge, by these energies it never takes that charge with the Fermi level in the gap. Around the O vacancy (2+), its 4 nearest K (at first 2.64 Å away) move about 0.2 Å outwards, and its 2 nearest Rb (at first 2.68 Å away) move about 0.5 Å outwards.", "n-type limit: −0.45 eV, counted from the conduction-band bottom into the gap, and so inside the band. Only with the Fermi level there would the I vacancy (−) and the Rb vacancy (−) cost nothing. In a gap this wide, the error in that edge leaves it open whether n-type doping is hindered. This is in the growth that favours n-type doping most, with chemical potentials, counted from the elements at 0 K, of −0.07 eV for Rb, 0.00 eV for K, −3.86 eV for O and −3.35 eV for I, in equilibrium with elemental K and solid RbI from the Materials Project.", "In that growth, with the Fermi level at the conduction-band bottom, the formation energies, in the order in which the acceptors would pin it, are 0.45 eV for the I vacancy (−), 0.45 eV for the Rb vacancy (−), 0.85 eV for the K vacancy (−), 2.01 eV for I on Rb (2−), 2.15 eV for interstitial O (2−), 1.26 eV for O on I (−), 1.66 eV for interstitial I (−), 3.57 eV for I on K (2−), 5.42 eV for O on K (3−), 5.86 eV for O on Rb (3−), 4.45 eV for O on Rb (2−, spin 1/2), 4.63 eV for O on K (2−, spin 1/2), 2.63 eV for interstitial O (−, spin 1/2), 2.97 eV for I on K (−, spin 1/2), 3.37 eV for O on Rb (−) and 3.71 eV for O on K (−). Where a defect costs more at a greater charge, by these energies it never takes that charge with the Fermi level in the gap. Around the I vacancy (−), its 4 nearest K (at first 3.67 Å away) move about 0.05 Å inwards, and its 5 nearest Rb (at first 3.74 Å away) move about 0.1 Å inwards.", "HSE06 often falls short in a gap this wide. DD-RSH-CAM, a hybrid whose exact exchange follows the crystal's screening in r²SCAN, puts the band edges 4.4 eV apart, by our DFT code and without spin–orbit coupling. In oxides that is often 0.5 eV or more too wide. With its edges in place of HSE06's, the same defects would give an n-type limit of 0.17 eV. In our tests on four oxides and nitrides, published n-type limits lay within about 0.2 eV of DD-RSH-CAM's, and three p-type ones between the two hybrids'.", "O on Rb (3+), Rb on I (4+), Rb on I (3+), K on I (4+) and K on I (3+) are left out, since each doesn't hold that charge here, and takes electrons from the valence band or from distant atoms. I on Rb (4−), I on Rb (3−), I on K (4−), I on K (3−), Rb on O (−), Rb on I (2−), Rb on I (−), K on O (−), K on I (2−) and K on I (−) are left out, since each doesn't hold that charge here, and gives electrons to the conduction band or to distant atoms. O on Rb (+), O on Rb (2+), O on K (+), O on K (3+), I on Rb (2+), I on Rb (4+), I on K (4+), I on K (+) and I on Rb (−) are left out, since each gave no energy, so a limit may in truth lie deeper in the gap. Whether a defect holds a charge was tested only in PBEsol or r²SCAN, so a state that is left out might be held with the Fermi level between r²SCAN's band edge and HSE06's. The n-type limit lies beyond r²SCAN's own band edge, so such a state could pin the Fermi level sooner. One of the runs for each of O on Rb (3+), I on K (2+), Rb on I (4+) and K on I (4+) gave no usable energy, so a cheaper form may have been missed."]}, "run_times": {"this_property": ["Our DFT code, r²SCAN single point, 2 runs (7 atoms): 6 s (147 k-points) and 7 s (36 k-points) on 4 vCPUs.", "Our DFT code, r²SCAN single point with band energies, 3 runs (7 atoms): from 5 s (36 k-points, bands at 4 k-points) to 11 s (72 k-points, bands at 4 k-points) on 4 vCPUs, summing to 27 s.", "Our DFT code, HSE06 single point (7 atoms, 75 k-points): 34 s on 16 vCPUs (Intel Xeon).", "Our DFT code, r²SCAN DFPT Γ-point phonons, permittivity and Born charges with their ground state (7 atoms, 75 k-points, further k-points of its own for the field's response): 29 s on 16 vCPUs (Intel Xeon).", "pydefect, finite-size charge corrections, 107 runs: 2 to 4 s each on 4 vCPUs, summing to 4.8 min.", "Our DFT code, r²SCAN DFPT permittivity and Born charges with their ground state (7 atoms, 75 k-points, further k-points of its own for the field's response): 47 s on 4 vCPUs (Intel Xeon).", "Our DFT code, RPA@r²SCAN dielectric matrix at one q-point with its ground state (7 atoms, 9 k-points, 1,047 empty bands, 150 eV screening cutoff): 27 s on 16 vCPUs (Intel Xeon).", "Our DFT code, DD-RSH-CAM single point (7 atoms, 75 k-points): 40 s on 16 vCPUs (Intel Xeon).", "Its runs, timed or not, include those on the perfect crystal, and any on an element, but not those behind its hull of competing phases."]}}